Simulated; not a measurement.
{"formula": "Ni14CuGe", "space_group": "Amm2", "property": "electric field gradients and quadrupole couplings", "method": {"name": "r²SCAN", "program": "our DFT code", "known_error": "In our tests on 74 crystals, none a known magnet or with a U, 83 quadrupole couplings lay typically 10% from the measured ones, but small ones can be far off, and in four salts with nearly degenerate d orbitals Fe's Mössbauer splittings were mostly 1.6 to 3 times too large."}, "notes": ["The gradients are for atoms at rest. Vzz is the tensor's principal value of largest size. A coupling is the size of eQVzz/h, for the isotope's tabulated quadrupole moment Q (Stone, IAEA, INDC(NDS)-0833, 2021). A site's number counts its element's sites in the structure's order.", "The gradients are those of the magnetic state, whose order, uneven filling of the orbitals or slight distortion can give a site a gradient or an asymmetry that the structure's symmetry forbids. Where it makes a site's atoms differ, the largest is given. An NQR line leaves out the hyperfine field of that order, which would split it.", "The remaining notes are on the crystal's structure and ground state.", "r²SCAN can give a metal moments that are too large, or that the real one lacks, and can choose the wrong order."], "caution": "Some of these results are doubtful; see the notes after them.", "values": {"sites": {"Ni1": {"Vzz_1e21_V_per_m2": -0.85, "asymmetry": 0.72, "isotope": "61Ni", "quadrupole_coupling_size_MHz": 3.34, "highest_NQR_line_MHz": 1.81}, "Ni2": {"Vzz_1e21_V_per_m2": 2.13, "asymmetry": 0.41, "isotope": "61Ni", "quadrupole_coupling_size_MHz": 8.33, "highest_NQR_line_MHz": 4.28}, "Ni3": {"Vzz_1e21_V_per_m2": -1.38, "asymmetry": 0.43, "isotope": "61Ni", "quadrupole_coupling_size_MHz": 5.39, "highest_NQR_line_MHz": 2.78}, "Ni4": {"Vzz_1e21_V_per_m2": 0.75, "asymmetry": 0.46, "isotope": "61Ni", "quadrupole_coupling_size_MHz": 2.94, "highest_NQR_line_MHz": 1.52}, "Ni5": {"Vzz_1e21_V_per_m2": -0.88, "asymmetry": 0.78, "isotope": "61Ni", "quadrupole_coupling_size_MHz": 3.44, "highest_NQR_line_MHz": 1.89}, "Ni6": {"Vzz_1e21_V_per_m2": -2.27, "asymmetry": 0.46, "isotope": "61Ni", "quadrupole_coupling_size_MHz": 8.89, "highest_NQR_line_MHz": 4.6}, "Ni7": {"Vzz_1e21_V_per_m2": -1.38, "asymmetry": 0.84, "isotope": "61Ni", "quadrupole_coupling_size_MHz": 5.39, "highest_NQR_line_MHz": 3.0}, "Cu": {"Vzz_1e21_V_per_m2": 3.58, "asymmetry": 0.46, "Vzz_axis": "along b (towards a neighbouring Ge)", "isotope": "63Cu", "quadrupole_coupling_size_MHz": 19.0, "highest_NQR_line_MHz": 9.85}, "Ge": {"Vzz_1e21_V_per_m2": 2.26, "asymmetry": 0.36, "isotope": "73Ge", "quadrupole_coupling_size_MHz": 10.7, "highest_NQR_line_MHz": 1.77}}}, "structure": {"cell": {"a": 8.113, "b": 4.958, "c": 8.538}, "sites": [["Ni", "2a", 0, 0, 0], ["Ni", "2a", 0, 0, 0.5004], ["Ni", "4c", 0.2465, 0, 0.1671], ["Ni", "4c", 0.2487, 0, 0.6671], ["Ni", "4d", 0, 0.2495, 0.75], ["Ni", "4e", 0.5, 0.2493, 0.0839], ["Ni", "8f", 0.2475, 0.25, 0.9177], ["Cu", "2b", 0.5, 0, 0.3341], ["Ge", "2b", 0.5, 0, 0.8351]], "relaxed_in": "r²SCAN", "starting_structure": "a calculated one from the Alexandria database"}, "ground_state": {"method": "r²SCAN", "program": "our DFT code", "energy_above_hull_meV_per_atom": 47, "magnetic_order": "ferromagnetic"}, "notes_on_the_results": {"notes": ["By Löwdin's projections, Cu's d orbitals hold 9.73 electrons, and dxy + dx²−y² − (dxz + dyz)/2 − dz² is +0.05, with z along the axis of Vzz. These counts move charge from anions to cations, so they compare only between sites with like neighbours, and to about 0.03 electron. A positive imbalance makes Vzz more positive, but uneven p orbitals, which aren't counted, often outweigh it.", "The gradient at Ni1, Ni2, Ni3, Ni4, Ni5, Ni6 and Ni7 is less sure than the known error says. In our repeats of gradients over 0.3 × 10²¹ V/m² that passed our other checks, our DFT code's and VASP's sizes differed by over a quarter at 17 of 48 sites of Ni and 12 of 44 of Ir, against 4% of all others.", "At Ni1, Ni2, Ni3, Ni4, Ni5, Ni6, Ni7 and Ge, a coarser mesh of k-points may change the gradient by up to a quarter, or by 0.04 × 10²¹ V/m² where it is small.", "Where the asymmetry is near 1, Vzz's sign and axis say little."]}, "run_times": {"this_property": ["Our DFT code, r²SCAN single point with electric field gradients, 2 runs (16 atoms, spin-polarised): 3.9 min (480 k-points) and 7.2 min (1,080 k-points) on 16 vCPUs (Intel Xeon).", "Our DFT code, r²SCAN single point (16 atoms, 1,296 k-points, spin-polarised): 12 min on 16 vCPUs (Intel Xeon).", "Together these used 6.3 vCPU-hours."]}}